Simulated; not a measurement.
{"formula": "TaAgAl", "space_group": "P2_1/m", "property": "electric field gradients and quadrupole couplings", "method": {"name": "r²SCAN", "program": "dft", "known_error": "In our tests on 74 crystals, 83 quadrupole couplings of various elements lay typically 10% from the measured ones, and within 25% four times in five, though small ones can be far off."}, "notes": ["The gradients are for atoms at rest. Vzz is the tensor's principal value of largest size. A coupling is the size of eQVzz/h, for the isotope's tabulated quadrupole moment Q (Stone, IAEA, INDC(NDS)-0833, 2021).", "Spin–orbit coupling is left out, which can move the gradients at and beside Ta. In our tests it moved some heavy elements' by next to nothing, and Bi's in Bi₂Se₃ by over half."], "caution": "Some of these results are doubtful; see the notes after them.", "values": {"sites": {"Ta": {"Vzz_1e21_V_per_m2": 18.3, "asymmetry": 0.74, "isotope": "181Ta", "quadrupole_coupling_size_MHz": 1401, "highest_NQR_line_MHz": 283}, "Ag": {"Vzz_1e21_V_per_m2": -2.13, "asymmetry": 0.37}, "Al": {"Vzz_1e21_V_per_m2": 1.9, "asymmetry": 0.72, "Vzz_axis": "at 84° to its shortest bond (to Ta)", "isotope": "27Al", "quadrupole_coupling_size_MHz": 6.73, "highest_NQR_line_MHz": 1.86}}}, "structure": {"cell": {"a": 2.9, "b": 4.536, "c": 7.679, "beta": 96.4}, "sites": [["Ta", "2e", 0.1441, 0.25, 0.0995], ["Ag", "2e", 0.7353, 0.25, 0.4389], ["Al", "2e", 0.3643, 0.25, 0.7665]], "relaxed_in": "r²SCAN", "starting_structure": "a calculated one from the Alexandria database"}, "ground_state": {"method": "r²SCAN", "program": "dft", "energy_above_hull_meV_per_atom": 84, "magnetic_order": "none"}, "notes_on_the_results": {"notes": ["By Löwdin's projections, Al's p orbital along the axis of Vzz holds 0.75 electrons, and the two across it 0.91 each on average. These counts move charge from anions to cations, so they compare only between sites with like neighbours, and to about 0.03 electron. In our tests an imbalance of under 0.2 electron followed the gradient poorly.", "At Ta and Ag, a coarser mesh of k-points may change the gradient by up to a quarter, or by 0.04 × 10²¹ V/m² where it is small."]}, "run_times": {"this_property": ["r²SCAN single point with electric field gradients, 2 runs (6 atoms): 13 s (1,936 k-points) and 24 s (4,032 k-points) on 16 vCPUs (AMD EPYC).", "r²SCAN single point (6 atoms, 918 k-points): 31 s on 4 vCPUs (AMD EPYC).", "Together these used 12 vCPU-minutes."]}}